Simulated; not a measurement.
{"material": "amorphous Hf₅₇Al₃₁Ti₆Zr₆ oxide", "nominal_atomic_percent": {"Al": 10.9, "Hf": 20.04, "O": 64.85, "Ti": 2.11, "Zr": 2.11}, "how_its_cells_were_made": "The learned potential PET-MAD-S 1.6 cooled 6 melts of about 100 atoms (starting temperature 4200 to 4400 K) at 92 to 98 K/ps, with its pressure corrected to DFT's, to 45% of their starting temperature, and then to 300 K in a few ps. VASP, in r²SCAN+rVV10 without spin, then relaxed each glass's atoms and volume at 0 K. Springs kept the hot anions from pairing. So fast a quench leaves more disorder than a real glass has, and the composition may really crystallise or unmix.", "cell": "Number 6 of 6. One cell's values scatter about the glass's.", "atoms_in_the_cell": {"Al": 12, "Hf": 20, "O": 66, "Ti": 2, "Zr": 2}, "structure": {"method": "A learned potential's quench, last relaxed in r²SCAN+rVV10 by our DFT code.", "cubic_cell_side_angstrom": 10.587, "positions_angstrom": {"Al": [[10.18, 7.97, 5.01], [5.79, 7.76, 8.25], [3.36, 2.94, 4.35], [4.94, 8.79, 0.27], [0.37, 0.37, 0.61], [5.39, 1.76, 8.69], [8.65, 7.23, 7.52], [0.61, 5.64, 5.68], [8.65, 2.59, 0.59], [1.39, 6.16, 8.3], [4.51, 1.08, 1.5], [7.11, 1.14, 3.4]], "Hf": [[1.45, 7.89, 2.74], [6.25, 3.81, 1.81], [0.18, 8.18, 10.18], [8.87, 8.72, 2.3], [0.18, 5.29, 0.97], [3.8, 5.31, 7.11], [1.26, 0.24, 4.14], [6.53, 4.7, 8.93], [7.34, 9.15, 5.22], [3.61, 5.67, 1.95], [2.73, 0.26, 9.26], [4.78, 0.45, 6.02], [7.09, 6.42, 3.41], [9.03, 3.71, 3.81], [0.16, 9.74, 7.37], [1.6, 2.67, 2.15], [8.08, 10.13, 9.49], [8.02, 1.61, 7.07], [9.61, 4.23, 8.44], [3.08, 3.34, 9.84]], "O": [[1.78, 1.53, 0.28], [2.27, 10.03, 7.46], [5.79, 0.06, 4.24], [5.46, 5.38, 2.84], [8.24, 2.38, 2.36], [7.85, 2.19, 4.91], [4.55, 7.54, 1.45], [0.65, 10.2, 9.46], [5.94, 1.85, 2.16], [2.83, 5.2, 8.86], [5.89, 2.17, 6.77], [3.5, 9.27, 10.03], [9.77, 3.74, 10.4], [8.28, 5.8, 8.52], [8.58, 7.61, 4.17], [9.95, 2.54, 7.41], [5.18, 3.26, 4.42], [6.88, 10.49, 6.58], [1.32, 7.91, 8.41], [3.34, 1.73, 2.63], [2.91, 3.94, 5.91], [5.74, 5.02, 6.77], [10.56, 9.15, 3.59], [8.03, 4.9, 2.33], [3.2, 1.4, 5.37], [9.31, 8.45, 8.64], [2.14, 6.42, 6.5], [1.88, 4.14, 0.66], [6.25, 8.97, 9.56], [7.64, 4.84, 4.82], [2.6, 9.59, 3.27], [0.47, 0.71, 5.99], [9.03, 9.18, 0.37], [0.16, 6.04, 9.63], [3.98, 9.21, 5.55], [3.22, 7.11, 3.48], [4.23, 7.4, 7.43], [4.85, 3.5, 8.7], [10.1, 7.13, 1.55], [4.57, 4.22, 0.73], [9.24, 9.16, 6.02], [7.19, 3.58, 0.01], [7.26, 7.7, 1.92], [9.24, 1.01, 0.13], [1.4, 2.34, 4.22], [0.42, 0.96, 2.37], [0.95, 9.26, 1.12], [9.93, 6.71, 6.41], [9.14, 0.26, 8.0], [8.06, 10.22, 3.42], [2.23, 2.32, 8.3], [4.31, 1.57, 10.32], [0.69, 4.72, 7.44], [5.96, 7.85, 4.38], [7.07, 7.82, 7.01], [0.57, 6.64, 4.17], [7.77, 3.57, 7.66], [1.16, 8.74, 5.72], [5.67, 6.36, 9.29], [10.53, 3.93, 2.42], [4.46, 0.44, 8.04], [7.04, 1.27, 9.02], [1.87, 6.57, 1.22], [2.84, 4.2, 3.12], [5.03, 10.0, 1.59], [10.47, 4.09, 5.19]], "Ti": [[6.37, 3.68, 5.65], [2.76, 8.42, 6.68]], "Zr": [[4.49, 8.75, 3.27], [1.19, 2.65, 6.41]]}}, "density": {"method": "The volume that VASP's r²SCAN+rVV10 gave after the learned potential's quench.", "known_error": "It was 4% from the measured density (root mean square) in 45 oxide glasses and dense films.", "g_per_cm3": 7.31}, "thermal_conductivity": {"method": "Calculated by the harmonic theory of Allen and Feldman, in r²SCAN+rVV10 without spin, by our plane-wave PAW DFT code. That relaxed the cell's atoms again at its volume, to 0.003 eV/Å, and found its force constants by perturbation theory, at 500 eV and Γ. They were interpolated to 4×4×4 wavevectors, with the long-ranged forces of the Born charges. A mode's diffusivity sums its couplings to the others by the heat flux, and we gave that sum's delta function a Gaussian's standard deviation of 1.3 meV, which is four spacings of the lower half of the modes. The modes have Bose–Einstein statistics, and the structure is frozen at every temperature. Anharmonicity, the long free paths of sound waves, any electrons' heat and a film's interfaces are left out.", "known_error": "It usually reads low, and it failed its check on films. For about 55 bulk oxide glasses at room temperature, it gave a median 0.8 of the measured value, and 0.65 to 1.1 for eight in ten. About a quarter of those were measured as diffusivities, which we multiplied by our own heat capacities. For 19 oxide and nitride films the median was 0.8 too, but that range was 0.5 to 1.6, and it predicted the changes between one laboratory's films no better than assuming none. In–Zn and In–Ga–Zn oxides read 0.45 to 0.75, and no oxide of Hf or Zr could be checked. Other temperatures are nearly unchecked, and the cold values can be much lower still, as Si₃N₄'s was at 100 K.", "at_300_k_w_per_m_k": 0.864, "along_x_y_and_z_at_300_k_w_per_m_k": [0.865, 0.879, 0.847], "by_temperature_w_per_m_k": {"100 K": 0.366, "150 K": 0.539, "200 K": 0.679, "250 K": 0.785, "300 K": 0.864, "400 K": 0.965, "500 K": 1.02, "600 K": 1.06}}, "dielectric_response": {"method": "Perturbation theory in r²SCAN+rVV10 by our DFT code, on a shifted 2×2×2 mesh, with the ions' part from the harmonic modes at Γ. One soft mode can dominate that part in a cell.", "known_error": "These weren't themselves checked against measurements. In 356 oxide cells both constants were a median 2% above those of a method in VASP, whose static constant erred by about 25% against measured oxides. That one was 1.6 to 1.8 times too high for five of nine films with much La or Zr, and only 0.4 to 0.6 of the four highest measured constants, those of Nb₂O₅, SrTa₂O₆, LaLuO₃ and a bismuth borate.", "electronic_dielectric_constant": 4.04, "static_dielectric_constant": 16.5, "mean_born_charges_e": {"Al": 3.05, "Hf": 4.84, "O": -2.32, "Ti": 4.56, "Zr": 5.13}}, "run_times": ["r²SCAN+rVV10 relaxation, perturbation theory with a field and Allen–Feldman sums in our DFT code (102 atoms): 783 s on 16 vCPUs (AMD EPYC)."]}